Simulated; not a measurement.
{"material": "amorphous ZrO₂", "defect": "Nb in place of Zr", "method": "These results are calculated by density functional theory, in the hybrid HSE06 unless a key names another functional. The film is modelled by 6 periodic cells, with no surface, which were chosen from 12 for a low energy and a wide gap. First the learned potential PET-MAD-S 1.6 quenched them from the melt at about 70 K/ps, with springs to keep hot anions from pairing. r²SCAN then aged each by keeping whichever of over 100 local disturbances lowered it, and r²SCAN+rVV10 relaxed it to zero stress. Plain r²SCAN then relaxed its atoms once more. Each site is a random Zr atom of a cell. The film only relaxes about the defect, and isn't melted or annealed with it, so an impurity that was there during growth may be bonded otherwise. Our plane-wave PAW DFT code relaxed each charge at fixed volume and spin, first in r²SCAN (500 eV) from distorted starts and from the neighbouring charges' structures, and then in HSE06 (450 eV) from the best of those, at Γ. Spin–orbit coupling and zero-point motion are left out. Charged cells have Kumagai and Oba's correction, and vertical levels that of Gake et al., both in our own code, with the film's dielectric constants from perturbation theory in r²SCAN, at Γ in one to three of its cells.", "known_error": "In our tests, mostly on vacancies, H and main-group guests in oxides and nitrides, a site's thermodynamic level in HSE06 moved by 0.05 eV in VASP at the same structures (root mean square), by 0.2 in a cell four times as large, and by 0.2 with 60% more starts, which moved a mean of six sites by 0.1. Most hardly moved, and a few by 1 eV or more. Those starts moved HSE06's vertical levels by 0.4 eV, and formation energies in both HSE06 and r²SCAN by 0.2, apart from two sites in Si₃N₄. Where we compared them, HSE06's gaps of such cells lay from about 1.5 eV under measured ones (SiO₂ and AlN) to about 1 over (Nb₂O₅), so whether a level near an edge is in a real film's gap isn't settled.", "check_against_measurements": "In HSE06, eleven vertical levels in amorphous oxides were 0.9 eV from measured absorption, photoemission and detrapping energies (root mean square), which misses our bar of 0.6, though an absorption also has the attraction that these leave out. The error in a change was 1.2 eV, against 2.1 for predicting none. HSE06's thermodynamic levels in two silicate glasses failed against redox potentials in melts: under 80% of pairs were in order, and changes were worse than predicting none. A melt compensates each charge and these cells don't, and the errors follow the defect's charge, by about 1 eV for each unit.", "definitions": "A level is the Fermi level at which two relaxed charges are equal in energy, whatever barrier lies between them. A vertical level keeps the atoms of its first charge, and has no attraction between electron and hole. Each method's edges are its own highest filled and lowest empty levels of the same cell with nothing added. They can be tail states, and they and the film's own traps can lie on the miscoordinated atoms that a fast quench leaves. U is the level at which a charge gains an electron less that at which it loses one. It is given only at sites where every carrier is on or beside the defect, and the spin on the Nb changes in both steps with no bond between anions made or broken, so its mean needn't be the difference of the mean levels. A carrier counts as spread if under about half of it lies in a sphere of 15 atoms' volume. So small a cell can't hold a shallow, hydrogen-like state. A state with no unpaired electron is spin-restricted. Each method has its own state of each charge, which is the lowest that it found, except that one with a spread carrier has to be 0.7 eV lower to count, and one with a carrier trapped elsewhere 0.5 eV. Charges that weren't tried can be lower, as the film itself can trap further carriers. A bond is any contact within 0.45 Å of the covalent radii's sum that no third atom bridges at over 80°. Formation energies have the Fermi level at the method's own valence edge, and exchange atoms with bcc Nb and ω-Zr. They leave out what the glass itself gained, where undoing the defect shows a gain. If the Nb held all the change, its formal valence would be the charge plus 4. An atom's spin or share is that in its Voronoi cell.", "charges_tried": ["+1", "0", "−1"], "site": "6 of 6", "place_angstrom": [3.26, 4.99, 3.58], "bonds_of_the_Zr_that_was_there_in_r2scan": "O at 2.04, O at 2.09, O at 2.11, O at 2.20, O at 2.22, O at 2.23, O at 2.28 Å", "the_host_cells_atoms_by_number_of_bonds_in_r2scan": {"O": {"2": 3, "3": 46, "4": 23}, "Zr": {"5": 1, "6": 15, "7": 19, "8": 1}}, "structure_before_relaxing_made_from_the_r2scan_host": {"lattice_angstrom": [[10.994, 0.081, 0.074], [0.081, 10.905, 0.126], [0.074, 0.126, 11.398]], "positions_angstrom": {"O1": [4.86, 6.27, 2.72], "O2": [1.33, 9.78, 9.16], "O3": [1.56, 4.63, 2.19], "O4": [8.63, 9.08, 5.44], "O5": [1.15, 8.59, 0.86], "O6": [3.17, 3.55, 7.18], "O7": [1.29, 1.63, 1.76], "O8": [3.25, 0.79, 4.55], "O9": [8.78, 1.88, 11.35], "O10": [1.94, 6.89, 8.3], "O11": [4.23, 0.2, 7.14], "O12": [4.74, 4.0, 4.58], "O13": [1.36, 8.25, 5.72], "O14": [10.68, 7.02, 3.38], "O15": [9.12, 9.49, 0.29], "O16": [6.85, 5.17, 5.95], "O17": [9.93, 2.84, 2.06], "O18": [4.96, 5.86, 8.53], "O19": [7.55, 9.6, 9.31], "O20": [2.74, 5.62, 5.71], "O21": [7.05, 10.8, 6.62], "O22": [7.15, 7.21, 10.56], "O23": [6.08, 8.7, 4.34], "O24": [2.41, 1.27, 8.63], "O25": [8.53, 10.79, 3.04], "O26": [8.61, 3.41, 7.22], "O27": [5.68, 0.13, 3.44], "O28": [7.58, 5.42, 1.07], "O29": [0.25, 1.06, 4.26], "O30": [7.29, 3.99, 10.38], "O31": [9.87, 10.48, 9.27], "O32": [3.7, 9.11, 5.3], "O33": [3.99, 8.4, 8.26], "O34": [10.1, 6.32, 1.08], "O35": [4.88, 6.81, 5.82], "O36": [9.74, 4.17, 11.08], "O37": [2.22, 6.03, 0.09], "O38": [5.79, 3.35, 7.77], "O39": [5.4, 1.76, 5.48], "O40": [8.26, 4.4, 3.23], "O41": [3.13, 10.69, 11.05], "O42": [10.56, 3.95, 4.82], "O43": [4.65, 7.76, 10.76], "O44": [3.84, 3.52, 2.21], "O45": [0.65, 4.57, 8.17], "O46": [1.56, 3.14, 10.99], "O47": [7.77, 1.54, 8.84], "O48": [0.28, 0.12, 0.01], "O49": [0.97, 2.34, 6.91], "O50": [8.19, 2.13, 5.07], "O51": [9.76, 0.25, 6.69], "O52": [10.43, 7.45, 10.1], "O53": [6.68, 10.76, 0.66], "O54": [9.17, 5.47, 8.89], "O55": [4.88, 5.27, 11.4], "O56": [10.93, 6.08, 6.26], "O57": [7.51, 7.74, 2.2], "O58": [3.2, 4.48, 9.71], "O59": [2.13, 3.36, 4.54], "O60": [9.99, 8.19, 7.39], "O61": [2.49, 6.91, 3.2], "O62": [8.65, 6.5, 4.8], "O63": [4.62, 2.54, 10.69], "O64": [10.85, 9.64, 4.29], "O65": [10.77, 2.22, 9.39], "O66": [2.59, 9.57, 2.97], "O67": [6.43, 2.47, 2.07], "O68": [5.2, 10.3, 9.78], "O69": [3.85, 0.82, 1.68], "O70": [1.78, 10.8, 6.7], "O71": [5.13, 8.7, 1.71], "O72": [6.96, 8.06, 7.41], "Zr73": [1.81, 3.17, 8.94], "Zr74": [4.86, 4.76, 6.45], "Zr75": [8.81, 6.31, 2.68], "Zr76": [0.59, 2.77, 3.28], "Zr77": [10.78, 2.15, 0.3], "Zr78": [8.27, 11.0, 10.63], "Zr79": [2.06, 10.68, 1.35], "Zr80": [8.59, 9.63, 7.56], "Zr81": [4.85, 0.69, 11.36], "Zr82": [5.99, 8.37, 9.26], "Zr83": [1.09, 4.3, 6.12], "Zr84": [8.92, 3.3, 9.26], "Zr85": [1.01, 6.73, 1.73], "Zr86": [5.31, 10.55, 5.5], "Zr87": [2.97, 1.64, 6.38], "Zr88": [1.74, 10.13, 4.79], "Zr89": [10.83, 6.56, 8.28], "Zr90": [9.38, 0.24, 4.6], "Zr91": [4.16, 8.17, 3.35], "Zr92": [8.58, 4.17, 5.24], "Zr93": [4.9, 2.08, 3.3], "Zr94": [6.91, 7.29, 5.61], "Zr95": [7.09, 1.93, 6.89], "Zr96": [8.93, 6.11, 10.81], "Zr97": [6.99, 9.75, 2.47], "Zr98": [0.28, 0.51, 7.99], "Zr99": [10.95, 9.33, 10.79], "Zr100": [10.35, 7.87, 5.25], "Zr101": [8.01, 3.36, 1.32], "Zr102": [3.33, 10.3, 8.94], "Zr103": [2.94, 4.11, 0.49], "Zr104": [3.01, 7.53, 6.56], "Zr105": [5.44, 4.09, 9.67], "Zr106": [3.37, 6.56, 9.74], "Zr107": [5.81, 6.78, 0.9], "Nb108": [3.26, 4.99, 3.58]}}, "gap_in_hse06_ev": 5.24, "gap_in_r2scan_ev": 4.07, "levels": [{"charges": "+1/0", "above_valence_edge_in_hse06_ev": 3.54, "below_conduction_edge_in_hse06_ev": 1.7, "above_valence_edge_in_r2scan_ev": 2.87}, {"charges": "0/−1", "above_valence_edge_in_hse06_ev": 4.03, "below_conduction_edge_in_hse06_ev": 1.21, "above_valence_edge_in_r2scan_ev": 3.24}], "vertical_levels": [{"from_charge": "+1", "to_charge": "0", "above_valence_edge_in_hse06_ev": 4.42, "below_conduction_edge_in_hse06_ev": 0.82}, {"from_charge": "0", "to_charge": "+1", "above_valence_edge_in_hse06_ev": 2.62, "below_conduction_edge_in_hse06_ev": 2.62}, {"from_charge": "0", "to_charge": "−1", "above_valence_edge_in_hse06_ev": 4.9, "below_conduction_edge_in_hse06_ev": 0.34}, {"from_charge": "−1", "to_charge": "0", "above_valence_edge_in_hse06_ev": 3.11, "below_conduction_edge_in_hse06_ev": 2.13}], "u_by_charge_in_hse06_ev": {"0": 0.49}, "states_in_hse06": [{"charge": "+1", "unpaired_electrons": 0, "lowest_of_the_charges_tried_at_fermi_levels": "below 3.54 eV", "formation_energy_in_r2scan_ev": 0.06, "correction_included_in_hse06_ev": 0.07, "bonds_of_the_added_Nb": "O at 1.93, O at 1.98, O at 2.00, O at 2.06, O at 2.12, O at 2.14, O at 2.25 Å", "unpaired_electrons_tried_in_either_method": [0], "starts": {"HSE06": 1, "r²SCAN": 6}, "largest_force_ev_per_angstrom": 0.024, "relaxed_positions_of_atoms_that_moved_over_0.15_angstrom": {"O59": [2.11, 3.48, 4.42]}}, {"charge": "0", "unpaired_electrons": 1, "carriers": "on or beside the defect", "lowest_of_the_charges_tried_at_fermi_levels": "above 3.54 eV and below 4.03 eV", "formation_energy_in_r2scan_ev": 2.93, "bonds_of_the_added_Nb": "O at 1.94, O at 2.07, O at 2.07, O at 2.13, O at 2.19, O at 2.24, O at 2.29 Å", "atoms_with_most_spin": [{"atom": "Nb108", "spin": 0.72}], "unpaired_electrons_tried_in_either_method": [1], "starts": {"HSE06": 1, "r²SCAN": 7}, "largest_force_ev_per_angstrom": 0.033, "relaxed_positions_of_atoms_that_moved_over_0.15_angstrom": {"O63": [4.71, 2.45, 10.61]}}, {"charge": "−1", "unpaired_electrons": 2, "carriers": "on or beside the defect", "lowest_of_the_charges_tried_at_fermi_levels": "above 4.03 eV", "formation_energy_in_r2scan_ev": 6.18, "correction_included_in_hse06_ev": 0.08, "bonds_of_the_added_Nb": "O at 2.04, O at 2.08, O at 2.12, O at 2.20, O at 2.27, O at 2.28, O at 2.39 Å", "atoms_with_most_spin": [{"atom": "Nb108", "spin": 1.34}], "unpaired_electrons_tried_in_either_method": [0, 2], "starts": {"HSE06": 1, "r²SCAN": 11}, "largest_force_ev_per_angstrom": 0.026, "relaxed_positions_of_atoms_that_moved_over_0.15_angstrom": {"O4": [8.57, 8.95, 5.51], "O63": [4.76, 2.41, 10.57]}}]}